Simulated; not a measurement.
{"formula": "InAl7N8", "space_group": "Cm", "property": "a dopant's or impurity's charge states, levels and formation energy", "of": {"defect": "Ir on Al's site", "site": ["Al", "4b", 0.3373, 0.2498, 0.1753]}, "series": ["Guests on Al's site in InAl7N8 (Cm)", "Ir on Al's site in different crystals"], "results": {"r²SCAN": {"method": {"name": "r²SCAN supercell at one k-point, searched from several starting structures in PBEsol, corrected for its size, and set against HSE06's band edges, with the energies of the states that are stable or nearly so from a larger supercell of 128 atoms", "program": "VASP 6.6.1 for the supercells and the alignment of the band edges, and our DFT code for the host's permittivities, gap in HSE06 and competing phases, with our own scripts for the search, the relaxations and the size correction", "known_error": "As it's run here, against 33 measured levels of 4d and 5d metals on a site (21 in Si or Ge), this method was 0.18 eV off on average, or 14% of the gap (35% at worst), and mostly too high, where guessing mid-gap is 26% off. Any that it didn't find in the gap (5) count as at its edge. That passed our mark. The tests of the method as it's run here weren't blind: the calculation, and our rules for which values count, were refined after results on those cases had been seen, though nothing was fitted to them. Formation energies were checked only for 8 interstitial 3d metals in Si, and were 0.43 eV (16%) from measured ones on average, and mostly too low.", "formation_energies": "They are VASP's, all lowered by 0.07 eV, which is our DFT code's difference from it on single points at a charge of 0, each with its own elements. That is because VASP's PAW files here are lighter. At a charge of +2 the shifted energy still lies about 0.12 eV above our DFT code's."}, "values": {"host_band_gap_in_HSE06_eV": 4.53, "stable_charges": [2, 1, 0, -1, -2], "transition_levels": [{"charges": "+2/+1", "above_valence_band_eV": 1.41, "below_conduction_band_eV": 3.12}, {"charges": "+1/0", "above_valence_band_eV": 2.22, "below_conduction_band_eV": 2.31}, {"charges": "0/-1", "above_valence_band_eV": 3.18, "below_conduction_band_eV": 1.35}, {"charges": "-1/-2", "above_valence_band_eV": 3.88, "below_conduction_band_eV": 0.65}], "formation_energy_with_fermi_level_at_valence_band_top_eV": {"+4": 2.71, "+3": 1.97, "+2": 1.91, "+1": 3.31, "0": 5.54, "-1": 8.71, "-2": 12.6, "-3": 17.29, "-4": 22.18}, "formation_energy_with_fermi_level_in_mid_gap_eV": 5.54, "growth_for_these_energies": {"chemical_potentials_from_elements_at_0_K_eV": {"Ir": -1.17, "Al": -3.06}, "in_equilibrium_with": ["the phases into which the crystal would decompose, in its place", "elemental In", "solid InN from the Materials Project", "solid Ir₂In₉ (structure by analogy)", "solid AlN from the Materials Project"]}, "unpaired_electrons": {"+2": 0, "+1": 1, "0": 2, "-1": null, "-2": null}, "capture_of_a_carrier": {"charge_before": 1, "captures": "electron", "zero_phonon_line_eV": 2.31, "relaxation_energy_eV": 0.59, "mean_phonon_energy_meV": 82, "huang_rhys_factor": 7.3, "classical_barrier_to_nonradiative_capture_eV": 1.23, "emission_peak_if_radiative_eV": 1.71, "emission_width_at_300_K_eV": 0.54}}, "bader_charges": {"method": "Bader's partition of r²SCAN's density in our DFT code, on VASP's structures and spins, in units of e. They are usually much smaller than formal charges.", "by_the_cell's_charge": {"+2": {"guest": 1.3, "atom_that_it_replaces": 2.5, "nearest_neighbours": [{"element": "N", "count": 4, "mean_charge": -1.75, "in_the_perfect_crystal": -2.38}]}, "+1": {"guest": 1.06, "atom_that_it_replaces": 2.5, "nearest_neighbours": [{"element": "N", "count": 4, "mean_charge": -1.87, "in_the_perfect_crystal": -2.38}]}, "0": {"guest": 0.79, "atom_that_it_replaces": 2.5, "nearest_neighbours": [{"element": "N", "count": 4, "mean_charge": -1.98, "in_the_perfect_crystal": -2.38}]}, "−1": {"guest": 0.48, "atom_that_it_replaces": 2.5, "nearest_neighbours": [{"element": "N", "count": 4, "mean_charge": -2.07, "in_the_perfect_crystal": -2.38}]}, "−2": {"guest": -0.08, "atom_that_it_replaces": 2.5, "nearest_neighbours": [{"element": "N", "count": 3, "mean_charge": -2.01, "in_the_perfect_crystal": -2.34}]}}}, "second_code": {"method": "Our DFT code repeated the stable states in r²SCAN as single points on VASP's structures and spins, with its own PAW files and its own energies of the elements. It then searched each for a lower electronic state, with the spin free and the atoms held. The structures, the band edges, any change in a larger supercell and any hydrogen-like estimate are taken from the first calculation, so those aren't checked.", "levels_above_valence_band": {"(+2/+1)": {"VASP_eV": 1.41, "dft_eV": 1.48, "difference_as_percent_of_the_gap": 1.7}, "(+1/0)": {"VASP_eV": 2.22, "dft_eV": 2.27, "difference_as_percent_of_the_gap": 1.0}, "(0/−1)": {"VASP_eV": 3.18, "dft_eV": 3.19, "difference_as_percent_of_the_gap": 0.3}, "(−1/−2)": {"VASP_eV": 3.88, "dft_eV": 3.87, "difference_as_percent_of_the_gap": -0.4}}, "formation_energy_from_the_elements_in_mid_gap": {"VASP_eV": 7.49, "dft_eV": 7.42, "difference_as_percent": -0.9}, "search_by_charge": {"+2": "It found no state more than 0.05 eV lower.", "+1": "It found no state more than 0.05 eV lower.", "0": "It found no state more than 0.05 eV lower.", "−1": "It found no state more than 0.05 eV lower.", "−2": "It found no state more than 0.05 eV lower."}}, "g0w0": {"method": "Our DFT code ran G₀W₀ from r²SCAN, without spin–orbit coupling, on the host's own cell, with a k-mesh of 3×3×3, and on the defect's closed shells, with the supercell's 64 sites and one k-point. A closed shell's quasiparticle gives the level with the atoms held, and our own code corrects that for the cell's size, taking its charge as a point. VASP's energy of the relaxation that follows is added where an electron leaves, and subtracted where one arrives. A level that takes several electrons at once is the mean of its steps. These levels weren't converged in the cell's size or checked against measurements, and a d or f level can depend strongly on the functional from which G₀W₀ starts.", "host's_gap_eV": 5.17, "levels": {"(+2/+1)": {"r²SCAN's_level_as_percent_of_HSE06's_gap": 31, "G₀W₀'s_level_above_its_valence_band_eV": 1.47, "as_percent_of_its_gap": 28, "steps": [{"from_charge": 2, "to_charge": 1, "G₀W₀'s_level_with_the_atoms_held_eV": 2.15, "r²SCAN's_relaxation_energy_eV": 0.65, "change_in_a_larger_supercell_eV": -0.04}]}}}}, "HSE06": {"method": {"name": "HSE06 supercell at one k-point, with the atoms relaxed from where r²SCAN left them after a search in PBEsol, and corrected for its size, with r²SCAN's changes of energy in a larger supercell of 128 atoms", "program": "Our DFT code, after the semilocal runs in VASP 6.6.1, with our own scripts for the search, the relaxations and the size correction", "known_error": "As it's run here, against 33 measured levels of 4d and 5d metals on a site (21 in Si or Ge), this method was 0.12 eV off on average, or 10% of the gap (32% at worst), and mostly too high, where guessing mid-gap is 26% off. Any that it didn't find in the gap (6) count as at its edge. That passed our mark. The tests of the method as it's run here weren't blind: the calculation, and our rules for which values count, were refined after results on those cases had been seen, though nothing was fitted to them."}, "values": {"host_band_gap_eV": 4.54, "stable_charges": [2, 1, 0, -1, -2], "transition_levels": [{"charges": "+2/+1", "above_valence_band_eV": 1.29, "below_conduction_band_eV": 3.25}, {"charges": "+1/0", "above_valence_band_eV": 2.08, "below_conduction_band_eV": 2.46}, {"charges": "0/-1", "above_valence_band_eV": 3.07, "below_conduction_band_eV": 1.47}, {"charges": "-1/-2", "above_valence_band_eV": 3.84, "below_conduction_band_eV": 0.7}], "capture_of_a_carrier": {"charge_before": 1, "captures": "electron", "zero_phonon_line_eV": 2.46, "relaxation_energy_eV": 0.69, "mean_phonon_energy_meV": 84, "huang_rhys_factor": 8.2, "classical_barrier_to_nonradiative_capture_eV": 1.14, "emission_peak_if_radiative_eV": 1.77, "emission_width_at_300_K_eV": 0.59}}}, "DD-RSH-CAM": {"method": {"name": "DD-RSH-CAM supercell at one k-point, with the atoms relaxed from where r²SCAN left them after a search in PBEsol, and corrected for its size, with r²SCAN's changes of energy in a larger supercell of 128 atoms", "program": "Our DFT code, after the semilocal runs in VASP 6.6.1, with our own scripts for the search, the relaxations and the size correction", "known_error": "As it's run here, against 31 measured levels of 4d and 5d metals on a site (21 in Si or Ge), this method was 0.17 eV off on average, or 13% of the gap (32% at worst), and mostly too high, where guessing mid-gap is 25% off. Any that it didn't find in the gap (6) count as at its edge. That passed our mark. It gave no value for 2 more. The tests of the method as it's run here weren't blind: the calculation, and our rules for which values count, were refined after results on those cases had been seen, though nothing was fitted to them."}, "values": {"host_band_gap_eV": 5.22, "stable_charges": [2, 1, 0, -1, -2, -3], "transition_levels": [{"charges": "+2/+1", "above_valence_band_eV": 1.7, "below_conduction_band_eV": 3.51}, {"charges": "+1/0", "above_valence_band_eV": 2.45, "below_conduction_band_eV": 2.77}, {"charges": "0/-1", "above_valence_band_eV": 3.42, "below_conduction_band_eV": 1.8}, {"charges": "-1/-2", "above_valence_band_eV": 4.65, "below_conduction_band_eV": 0.56}, {"charges": "-2/-3", "above_valence_band_eV": 5.19, "below_conduction_band_eV": 0.03}], "capture_of_a_carrier": {"charge_before": 1, "captures": "electron", "zero_phonon_line_eV": 2.77, "relaxation_energy_eV": 0.75, "mean_phonon_energy_meV": 84, "huang_rhys_factor": 8.9, "classical_barrier_to_nonradiative_capture_eV": 1.37, "emission_peak_if_radiative_eV": 2.02, "emission_width_at_300_K_eV": 0.61}}}}, "agreement": "The functionals r²SCAN, HSE06 and DD-RSH-CAM agree that this defect can turn positive (a donor level) or negative (an acceptor level), but not on its charges: in r²SCAN and HSE06 it is stable at a charge of +2, +1, 0, −1 and −2; in DD-RSH-CAM at +2, +1, 0, −1, −2 and −3. A level counts here however deep it is, and needn't dope the crystal. Of the levels that can be compared, (+2/+1) differs most: r²SCAN, HSE06 and DD-RSH-CAM put it 31%, 28% and 33% of the way up their gaps, and differ by 5% of the gap. These results aren't independent: the hybrids start from r²SCAN's structures and spins, or from each other's, and try no other charge, and r²SCAN takes HSE06's band edges.", "formation_energy_from_the_elements_in_mid_gap": {"about": "The guest comes from its element at 0 K, and any atom that it replaces returns to its own, so no compound limits their chemical potentials. The Fermi level is in the middle of HSE06's gap, and each method has its own lowest charge there. The elements have r²SCAN's structures and magnetic orders in each method, but for weak moments and moves worth under 0.05 eV, and any change that r²SCAN found in a larger supercell is added in each. Unless it's noted otherwise, the r²SCAN and rev-vdW-DF2 values are VASP's, shifted by our DFT code's difference from it on single points in r²SCAN. The HSE06 value comes from the same code and supercells as its levels, with no dispersion forces. The rev-vdW-DF2 value comes from single points in VASP on r²SCAN's structures and spins, at each charge within 0.5 eV of the lowest in r²SCAN. HSE06's and rev-vdW-DF2's formation energies haven't been checked against measurements. The charge in mid-gap is 0 in r²SCAN, 0 in HSE06, +1 in rev-vdW-DF2. HSE06's value rests on elemental Ir, and a hybrid is poorly suited to a metal with partly filled d bands.", "r²SCAN": {"program": "VASP, shifted towards our DFT code", "charge": 0, "energy_eV": 7.42}, "HSE06": {"program": "our DFT code", "charge": 0, "energy_eV": 7.13, "by_charge_with_fermi_level_at_valence_band_top_eV": {"+2": 3.76, "+1": 5.05, "0": 7.13, "−1": 10.2, "−2": 14.04}}, "rev-vdW-DF2": {"program": "VASP, shifted towards our DFT code", "charge": 1, "energy_eV": 7.42}, "agreement": {"on_the_sign": "they agree", "spread_eV": 0.29, "spread_as_percent_of_the_mean_size": 4}}, "explaining_quantities": {"about": "These are for the first supercell, and the charges that came out stable, except those whose energy is only an estimate. Each functional relaxes from the last one's structure, and stops once it's predicted to gain under 8 meV more (16 in r²SCAN, after its first step), so distances may be a few hundredths of an Å off its own minimum, or still the last one's. One k-point can split bonds that should be equal, by as much as 6% for a soft centre in a narrow gap, and so a splitting of that size doesn't show a real distortion. A guest's move off its site may be false too. Orbitals are Kohn–Sham ones at the supercell's one k-point, which misses the band edges, and count from that functional's own valence-band top with no correction for the cell's charge, so they aren't transition levels. The nearest atoms needn't all be bonded.", "host_band_edges_on_r²SCAN's_structure_with_the_mean_potentials_aligned": {"r²SCAN": {"valence_band_top_eV": 0.0, "conduction_band_bottom_eV": 3.81}, "HSE06": {"valence_band_top_eV": -0.63, "conduction_band_bottom_eV": 3.9}}, "host_static_permittivity_in_r²SCAN_principal_values": [8.3, 8.3, 9.5], "r²SCAN": {"moments_and_shares": "within VASP's atomic spheres", "nearest_atoms_of_the_replaced_atom_Å": {"N": [1.88, 1.89, 1.92, 1.93]}, "by_charge": {"+2": {"nearest_atoms_Å": {"N": [1.94, 1.96, 1.97, 1.99]}, "guest_off_its_site_Å": 0.14, "largest_move_of_a_host_atom_Å": 0.12, "the_cell's_moment_μB": 0, "highest_filled_orbital": {"eV": 0.26, "percent_on_the_guest": 43}, "lowest_empty_orbital": {"eV": 1.65, "percent_on_the_guest": 59}}, "+1": {"nearest_atoms_Å": {"N": [2.0, 2.02, 2.03, 2.05]}, "guest_off_its_site_Å": 0.1, "largest_move_of_a_host_atom_Å": 0.17, "the_cell's_moment_μB": 1, "moment_on_the_guest_μB": 0.55, "highest_filled_orbital": {"eV": 1.25, "percent_on_the_guest": 58}, "lowest_empty_orbital": {"eV": 1.94, "percent_on_the_guest": 61}}, "0": {"nearest_atoms_Å": {"N": [2.04, 2.09, 2.12, 2.13]}, "guest_off_its_site_Å": 0.07, "largest_move_of_a_host_atom_Å": 0.25, "the_cell's_moment_μB": 2, "moment_on_the_guest_μB": 1.19, "highest_filled_orbital": {"eV": 1.62, "percent_on_the_guest": 59}, "lowest_empty_orbital": {"eV": 2.54, "percent_on_the_guest": 60}}, "-1": {"is_settled": false, "nearest_atoms_Å": {"N": [2.11, 2.15, 2.2, 2.23]}, "guest_off_its_site_Å": 0.22, "largest_move_of_a_host_atom_Å": 0.35, "the_cell's_moment_μB": 3, "moment_on_the_guest_μB": 1.78, "highest_filled_orbital": {"eV": 2.06, "percent_on_the_guest": 57}, "lowest_empty_orbital": {"eV": 3.08, "percent_on_the_guest": 73}}, "-2": {"is_settled": false, "nearest_atoms_Å": {"N": [1.99, 2.13, 2.14], "Al": [2.52]}, "guest_off_its_site_Å": 0.65, "largest_move_of_a_host_atom_Å": 0.52, "the_cell's_moment_μB": 0, "highest_filled_orbital": {"eV": 2.12, "percent_on_the_guest": 74}, "lowest_empty_orbital": {"eV": 3.25, "percent_on_the_guest": 61}}}}, "HSE06": {"moments_and_shares": "Hirshfeld's and Voronoi's, in our DFT code", "nearest_atoms_of_the_replaced_atom_Å": {"N": [1.88, 1.89, 1.92, 1.93]}, "by_charge": {"+2": {"nearest_atoms_Å": {"N": [1.91, 1.92, 1.94, 1.96]}, "guest_off_its_site_Å": 0.14, "largest_move_of_a_host_atom_Å": 0.12, "the_cell's_moment_μB": 0, "highest_filled_orbital": {"eV": 0.22, "percent_on_the_guest": 29}, "lowest_empty_orbital": {"eV": 2.7, "percent_on_the_guest": 42}}, "+1": {"nearest_atoms_Å": {"N": [1.98, 1.99, 2.0, 2.02]}, "guest_off_its_site_Å": 0.1, "largest_move_of_a_host_atom_Å": 0.14, "the_cell's_moment_μB": 1, "moment_on_the_guest_μB": 0.57, "highest_filled_orbital": {"eV": 1.28, "percent_on_the_guest": 40}, "lowest_empty_orbital": {"eV": 2.98, "percent_on_the_guest": 44}}, "0": {"nearest_atoms_Å": {"N": [2.02, 2.05, 2.08, 2.13]}, "guest_off_its_site_Å": 0.08, "largest_move_of_a_host_atom_Å": 0.21, "the_cell's_moment_μB": 2, "moment_on_the_guest_μB": 1.23, "highest_filled_orbital": {"eV": 1.64, "percent_on_the_guest": 42}, "lowest_empty_orbital": {"eV": 3.58, "percent_on_the_guest": 45}}, "-1": {"nearest_atoms_Å": {"N": [2.11, 2.13, 2.17, 2.18]}, "guest_off_its_site_Å": 0.16, "largest_move_of_a_host_atom_Å": 0.29, "the_cell's_moment_μB": 3, "moment_on_the_guest_μB": 1.9, "highest_filled_orbital": {"eV": 2.14, "percent_on_the_guest": 42}, "lowest_empty_orbital": {"eV": 4.2, "percent_on_the_guest": 53}}, "-2": {"nearest_atoms_Å": {"N": [1.96, 2.1, 2.11], "Al": [2.55]}, "guest_off_its_site_Å": 0.62, "largest_move_of_a_host_atom_Å": 0.48, "the_cell's_moment_μB": 0, "highest_filled_orbital": {"eV": 2.22, "percent_on_the_guest": 47}, "lowest_empty_orbital": {"eV": 4.37, "percent_on_the_guest": 43}}}}, "DD-RSH-CAM": {"moments_and_shares": "Hirshfeld's and Voronoi's, in our DFT code", "nearest_atoms_of_the_replaced_atom_Å": {"N": [1.88, 1.89, 1.92, 1.94]}, "by_charge": {"+2": {"nearest_atoms_Å": {"N": [1.91, 1.92, 1.93, 1.96]}, "guest_off_its_site_Å": 0.12, "largest_move_of_a_host_atom_Å": 0.11, "the_cell's_moment_μB": 0, "highest_filled_orbital": {"eV": 0.12, "percent_on_the_guest": 24}, "lowest_empty_orbital": {"eV": 3.62, "percent_on_the_guest": 41}}, "+1": {"nearest_atoms_Å": {"N": [1.97, 1.99, 2.0, 2.02]}, "guest_off_its_site_Å": 0.09, "largest_move_of_a_host_atom_Å": 0.15, "the_cell's_moment_μB": 1, "moment_on_the_guest_μB": 0.6, "highest_filled_orbital": {"eV": 1.18, "percent_on_the_guest": 38}, "lowest_empty_orbital": {"eV": 3.89, "percent_on_the_guest": 44}}, "0": {"nearest_atoms_Å": {"N": [2.01, 2.04, 2.09, 2.15]}, "guest_off_its_site_Å": 0.06, "largest_move_of_a_host_atom_Å": 0.21, "the_cell's_moment_μB": 2, "moment_on_the_guest_μB": 1.31, "highest_filled_orbital": {"eV": 1.49, "percent_on_the_guest": 38}, "lowest_empty_orbital": {"eV": 4.45, "percent_on_the_guest": 44}}, "-1": {"nearest_atoms_Å": {"N": [2.14, 2.15, 2.17, 2.18]}, "guest_off_its_site_Å": 0.1, "largest_move_of_a_host_atom_Å": 0.28, "the_cell's_moment_μB": 3, "moment_on_the_guest_μB": 2.03, "highest_filled_orbital": {"eV": 1.98, "percent_on_the_guest": 39}, "lowest_empty_orbital": {"eV": 5.3, "percent_on_the_guest": 53}}, "-2": {"nearest_atoms_Å": {"N": [1.97, 2.1, 2.11], "Al": [2.55]}, "guest_off_its_site_Å": 0.62, "largest_move_of_a_host_atom_Å": 0.47, "the_cell's_moment_μB": 0, "highest_filled_orbital": {"eV": 2.3, "percent_on_the_guest": 44}, "lowest_empty_orbital": {"eV": 5.37, "percent_on_the_guest": 42}}, "-3": {"nearest_atoms_Å": {"N": [2.0, 2.23, 2.36], "Al": [2.59]}, "guest_off_its_site_Å": 0.63, "largest_move_of_a_host_atom_Å": 0.8, "the_cell's_moment_μB": 1, "moment_on_the_guest_μB": 0.7, "highest_filled_orbital": {"eV": 2.38, "percent_on_the_guest": 56}, "lowest_empty_orbital": {"eV": 5.67, "percent_on_the_guest": 45}}}}}, "structure": {"host": {"relaxed_in": "r²SCAN", "relaxed_by": "our DFT code", "cell": {"a": 10.17, "b": 6.315, "c": 7.464, "beta": 132.77}, "sites": [["In", "2a", 0, 0, 0], ["Al", "2a", 0.0872, 0, 0.6678], ["Al", "2a", 0.5008, 0, 0.0076], ["Al", "2a", 0.5767, 0, 0.6676], ["Al", "4b", 0.2497, 0.2528, 0.5039], ["Al", "4b", 0.3373, 0.2498, 0.1753], ["N", "2a", 0.2086, 0, 0.0022], ["N", "2a", 0.277, 0, 0.6695], ["N", "2a", 0.6919, 0, 0.0059], ["N", "2a", 0.7506, 0, 0.6437], ["N", "4b", 0.0273, 0.2674, 0.1858], ["N", "4b", 0.439, 0.2528, 0.5054]], "starting_structure": "an ordered model of a disordered alloy, made by putting other elements into a structure from the Materials Project or the Crystallography Open Database and relaxing it with the learned potential PET-OMat"}, "defect_in_r²SCAN": {"supercell_vectors_Å": [[-5.07, 6.315, 5.478], [5.07, 6.315, -5.478], [-5.1, 6.315, -5.481]], "the_16_nearest_atoms_from_the_guest_by_charge_Å": {"+2": [["N", -0.54, 1.59, -0.96], ["N", -0.54, -0.03, 1.88], ["N", -0.3, -1.68, -0.97], ["N", 1.98, -0.2, 0.05], ["N", -3.03, 0.03, 0.05], ["Al", -2.51, -0.05, 1.83], ["Al", -2.56, 1.54, -0.95], ["In", -2.46, -1.68, -0.99], ["Al", 0.21, 1.59, 2.75], ["Al", 0.16, 3.18, 0.04], ["Al", 0.09, -1.7, 2.74], ["Al", 2.66, -0.08, 1.85], ["Al", 0.08, 1.53, -2.87], ["In", 2.7, 1.53, -0.97], ["Al", 2.64, -1.69, -0.96], ["Al", 0.16, -3.28, 0.04]], "+1": [["N", 1.99, -0.18, 0.04], ["N", -0.59, 1.69, -0.94], ["N", -0.29, -1.71, -1.04], ["N", -0.6, 0.08, 1.96], ["N", -3.07, 0.09, 0.05], ["In", -2.43, -1.62, -0.98], ["Al", -2.51, 0.02, 1.83], ["Al", -2.55, 1.6, -0.93], ["Al", 0.04, -1.6, 2.73], ["Al", 0.16, 1.64, 2.74], ["Al", 2.63, -0.02, 1.83], ["Al", 0.11, 3.21, 0.03], ["In", 2.65, 1.57, -0.96], ["Al", 0.13, -3.23, 0.01], ["Al", 0.03, 1.58, -2.82], ["Al", 2.62, -1.65, -0.96]], "0": [["N", 2.03, -0.24, 0.08], ["N", -0.32, -1.76, -1.07], ["N", -0.62, 0.02, 2.02], ["N", -0.67, 1.74, -1.04], ["In", -2.44, -1.62, -0.98], ["N", -3.11, 0.08, 0.06], ["Al", -2.52, -0.01, 1.83], ["In", 2.58, 1.51, -0.95], ["Al", -2.57, 1.58, -0.95], ["Al", 0.06, 3.16, 0.0], ["Al", 0.13, 1.58, 2.74], ["Al", 0.01, -1.62, 2.73], ["Al", 2.61, -0.07, 1.85], ["Al", -0.02, 1.57, -2.82], ["Al", 2.59, -1.68, -0.95], ["Al", 0.09, -3.23, 0.01]], "-1, not settled": [["N", -0.8, 1.63, -1.07], ["N", 2.11, -0.41, 0.09], ["N", -0.75, -0.21, 2.06], ["N", -0.44, -1.93, -1.01], ["Al", -0.03, 2.97, 0.02], ["In", 2.48, 1.34, -0.94], ["Al", 0.03, 1.36, 2.72], ["Al", -0.11, 1.39, -2.81], ["Al", -2.67, 1.39, -0.92], ["Al", 2.54, -0.25, 1.85], ["Al", -2.61, -0.2, 1.83], ["In", -2.51, -1.76, -0.93], ["N", -3.26, -0.1, 0.08], ["Al", 2.52, -1.85, -0.93], ["Al", -0.09, -1.81, 2.74], ["Al", 0.01, -1.8, -2.79]], "-2, not settled": [["N", -0.88, 1.7, -0.53], ["N", -0.33, -2.06, -0.43], ["N", 1.97, -0.55, 0.65], ["Al", -0.05, 1.23, -2.19], ["In", 2.44, 1.22, -0.39], ["N", -0.76, -0.28, 2.68], ["Al", 0.06, -1.82, -2.22], ["Al", -0.01, 2.92, 0.6], ["Al", -2.7, 1.31, -0.33], ["In", -2.42, -1.8, -0.36], ["Al", 2.51, -1.96, -0.37], ["N", -0.69, -0.32, -3.18], ["N", 1.86, 1.3, -2.41], ["N", -3.27, -0.18, 0.66], ["Al", 2.49, -0.35, 2.39], ["Al", 0.03, 1.26, 3.26]]}}}, "notes": {"on all the methods": ["Charges from +4 to −4 were calculated, in a supercell of 64 atoms whose images lie 9.8 Å apart. There, at one mean-value k-point, away from Γ, VASP relaxed 244 defect structures with PBEsol, and then, with r²SCAN, the best at each charge that the defect held. A relaxation stops, often at its first step in the second functional, once it is predicted to gain under 4 meV more in the first or 8 meV in the second (16 after its first step), and that gain is counted. One that runs out of steps may have up to 50 meV left. The size correction (after Kumagai and Oba) uses a static permittivity of 8.3 to 9.5 by axis. Of the structures in PBEsol, 56 began from random distortions on the reported site, at charges of +3, +2, +1, 0, −1, −2, −3 and −4. Where PBEsol left other forms near the best there, the lowest few were relaxed in r²SCAN too. Last, ten in PBEsol began from the best structure of a nearby charge. That stage found no clearly lower state that is counted. Since the first supercell's size can decide between close structures, three more of them, at charges of −1, −2 and −3, were relaxed in r²SCAN in a larger one too. No clearly lower state came of that. Each of three sites of Al had its own search through the charges. The numbers here are for the site Al5, on which the defect costs least in r²SCAN, to within 0.1 eV, in mid-gap. Of the five sites that Al has, only three were calculated.", "The levels on the other sites are only for information, and are from r²SCAN's energies in the first supercell, counted from HSE06's valence-band top. On Al4 it costs 0.03 eV more in mid-gap, and has (+3/+2) at 0.04 eV; (+2/+1) at 1.49 eV; (+1/0) at 2.50 eV; (0/−1) at 3.08 eV; (−1/−2) at 3.85 eV; (−2/−3) at 4.50 eV. On Al1 it costs 0.06 eV more in mid-gap, and has (+2/+1) at 1.41 eV; (+1/0) at 2.19 eV; (0/−1) at 2.90 eV; (−1/−2) at 4.02 eV; (−2/−3) at 4.45 eV.", "An electron that might trap itself beside it wasn't sought.", "Only the nearest neighbours are listed, so longer bonds may be left out.", "An element's sites are numbered in the order in which the structure lists them.", "Every value leaves out spin–orbit coupling, which in r²SCAN hardly changes the host's gap. It is strong in the 5d shell of Ir, so any level or spin that involves that shell is less sure.", "The host was relaxed with its symmetry kept. On a coarser k-mesh that both codes took, VASP's gap with the supercell's PAW files differs from our DFT code's in HSE06 by −0.011 eV (−0.2%), and in DD-RSH-CAM by −0.041 eV (−0.8%). The conduction-band bottom is set by our DFT code's gap, so depths below it from VASP's cells would change by as much against VASP's own.", "DD-RSH-CAM's share of exact exchange comes from the electronic permittivity in r²SCAN, and wasn't made self-consistent. Fitted to the screening in the random-phase approximation on r²SCAN's bands, its inverse range is 1.43 Å⁻¹.", "The search can still miss a lower structure. In 91 settled defects of a random sample, twelve further random starting structures at each charge that they held lowered the least energy at some Fermi level by over 0.1 eV in 11, in r²SCAN's first supercell. The median of those falls was 0.4 eV (17% of the gap), and the largest 1.9 eV. Counting unstable charges too, 27 of 424 states fell by over 0.1 eV. This record's values include no such further random structures.", "To scale any error here, 0.1 eV is 2.2% of this crystal's gap in HSE06. The tests and other runs of ours that the methods' notes cite mostly used earlier builds of the programs."], "on r²SCAN": ["Aligned by the mean electrostatic potential, HSE06's valence-band top lies 0.63 eV below r²SCAN's, and its conduction-band bottom 0.09 eV above r²SCAN's, whose gap is 3.81 eV with the supercell's settings. Unless it is said below, a deep level stays put while those edges move, so its depth changes by that edge's shift.", "With r²SCAN, VASP also relaxed the states that are stable or nearly so in a larger supercell, of 128 atoms whose images lie 12.0 Å apart, and corrected them likewise. That changed their energies by −0.01 eV at +3, +0.03 eV at +2, −0.01 eV at +1, 0.00 eV at 0, +0.04 eV at −1, +0.13 eV at −2, +0.52 eV at −3 and +0.57 eV at −4. The results include those changes, while the structures and the relaxation that follows a capture are the first cell's. Any other charge takes the change of the nearest one that was repeated. Counting from the valence-band top, the first cell alone gave (+2/+1) at 1.45 eV; (+1/0) at 2.21 eV; (0/−1) at 3.14 eV; (−1/−2) at 3.79 eV; (−2/−3) at 4.31 eV.", "At a charge of 0, with two unpaired electrons and 74% of the atoms' spin on one Ir, it has 4 N at 2.04 to 2.13 Å, where Al had 4 N at 1.88 to 1.93 Å. At a charge of −1, with three unpaired electrons and 74% of the atoms' spin on one Ir, it has 4 N at 2.11 to 2.23 Å, where Al had 4 N at 1.88 to 1.93 Å. At a charge of +1, with one unpaired electron and 68% of the atoms' spin on one Ir, it has 4 N at 2.00 to 2.05 Å, where Al had 4 N at 1.88 to 1.93 Å. At a charge of +2, it has 4 N at 1.94 to 1.99 Å, where Al had 4 N at 1.88 to 1.93 Å. At a charge of −2, it has 3 N at 1.99 to 2.14 Å, where Al had 4 N at 1.88 to 1.93 Å (of which 1 N is now 2.80 Å away), and lies 0.7 Å off the site.", "At a charge of −4 it or the atoms near it can rearrange, but the best such structure that was found misses being stable by 0.52 eV where it comes nearest: it has 2 N at 2.08 to 2.14 Å and 1 Al at 2.49 Å, where Al had 4 N at 1.88 to 1.93 Å (of which 2 N are now 2.80 to 3.06 Å away), and lies 0.7 Å off the site, and 2 N atoms have moved 0.7 to 0.8 Å away from the defect's site.", "By these energies the crystal can't form from N₂ at 1000 K and 1 bar (−1.03 eV for N), so, of the growths that its competing phases allow, the one that needs the least of that gas is taken, whether or not it is the best. These energies put the crystal 45 meV per atom above its competing phases of other formulas, so it is taken as level with them, which narrows the chemical potentials' range or fixes them.", "At a charge of +1 the defect can capture an electron from the conduction-band bottom, which frees 2.31 eV. The atoms then move, by 1.2 amu^½ Å in mass-weighted distance, and give 0.59 eV to phonons, so the emission peaks at 1.71 eV. Of that relaxation, 0.22 eV is the correction for the cell's size, mostly for the ions' polarisation beyond it. The motion and its forces are only those within the cell. By the forces that set off that motion, the phonons' mean energy is 82 meV, and so the Huang–Rhys factor is 7.3. That makes the band 0.52 eV wide at half its height in the cold, and 0.54 eV at 300 K. The two states' parabolas cross 1.2 eV up, which is the classical barrier to capture without light. Any error in HSE06's gap passes into these energies. Stiff modes rule the phonons' mean energy, so the Huang–Rhys factor is a lower bound. This isn't the light of a transition within Ir's own d or f shells, which wasn't calculated. In our tests of an earlier version of this method in GaN, emission peaks were 0.15 to 0.9 eV too low, or 4 to 26% of its gap.", "Where Ir has a partly filled d or f shell, its levels are less sure, since r²SCAN misplaces such a shell. The spin isn't settled, since in the first supercell, with one unpaired electron the charge of −1 lies only about 0.10 eV higher than with three; and with two unpaired electrons the charge of −2 lies only about 0.14 eV higher than with none.", "The size correction reaches 4.0 eV in the first supercell, so the energy at a charge of +4, +3, −3 and −4 is less sure. HSE06 often makes so wide a gap too narrow, by a few tenths of an eV or, in the widest, by over 2 eV, so levels may lie further from one edge or both than is given, and one just inside the true gap may be missed. The edges' error also passes into the formation energies of charged states, and of those with a shallow or localised carrier.", "The chemical potentials rest on energies at 0 K in r²SCAN, by our DFT code, of the elements, the host and any competing phases, each relaxed within its symmetry and searched for lower magnetic states in small cells. Those phases were picked from lists of known and predicted crystals by earlier calculations and learned potentials' estimates, so one may have been missed. Unmeasured cells that seem to be only the host with a little of the guest weren't counted.", "The potentials depend on a compound of which our lists have no measured structure. If it isn't really so stable, the defect would usually cost less."], "on HSE06": ["Our DFT code then relaxed the perfect cell and eleven of the defect's structures in HSE06, on the same lattice. The perfect cell's atoms moved by up to 0.01 Å, which gained 0.01 eV, and the defect's structures were given the same moves beforehand. The valence-band top and the gap of 4.54 eV are HSE06's by our DFT code for the crystal's own cell, whose atoms were relaxed likewise, but on a k-mesh and with its symmetry kept. That widened the gap by 0.01 eV.", "At each structure's end our DFT code searched for a lower electronic state, with the net spin free. The atoms were held in that search, so it can miss a state that is lower only once they have moved. For the states that count it found none more than 0.03 eV lower.", "With r²SCAN, VASP also relaxed the states that are stable or nearly so in a larger supercell, of 128 atoms whose images lie 12.0 Å apart, and corrected them likewise. That changed their energies by −0.01 eV at +3, +0.03 eV at +2, −0.01 eV at +1, 0.00 eV at 0, +0.04 eV at −1, +0.13 eV at −2, +0.52 eV at −3 and +0.57 eV at −4. HSE06 wasn't run in that cell, and its energies at those charges are given the same changes. Any other charge takes the change of the nearest one that was repeated.", "As the Fermi level rises through the gap, the defect's charge goes from +2 to +1, then 0, then −1, then −2. (+2/+1) lies 1.29 eV above the valence-band top and 3.25 eV below the conduction-band bottom. (+1/0) lies 2.08 eV above the valence-band top and 2.46 eV below the conduction-band bottom. (0/−1) lies 3.07 eV above the valence-band top and 1.47 eV below the conduction-band bottom. (−1/−2) lies 3.84 eV above the valence-band top and 0.70 eV below the conduction-band bottom.", "Counting from the valence-band top, the study from r²SCAN's energies, in HSE06's gap of 4.53 eV on r²SCAN's structure, has (+2/+1) at 1.41 eV; (+1/0) at 2.22 eV; (0/−1) at 3.18 eV; (−1/−2) at 3.88 eV.", "At a charge of 0, with two unpaired electrons and 62% of the atoms' spin on one Ir, it has 4 N at 2.02 to 2.13 Å, where Al had 4 N at 1.89 to 1.93 Å. At a charge of +1, with one unpaired electron and 57% of the atoms' spin on one Ir, it has 4 N at 1.98 to 2.02 Å, where Al had 4 N at 1.89 to 1.93 Å. At a charge of −1, with three unpaired electrons and 63% of the atoms' spin on one Ir, it has 4 N at 2.11 to 2.18 Å, where Al had 4 N at 1.89 to 1.93 Å. At a charge of +2, it has 4 N at 1.91 to 1.96 Å, where Al had 4 N at 1.89 to 1.93 Å. At a charge of −2, it has 3 N at 1.96 to 2.11 Å, where Al had 4 N at 1.89 to 1.93 Å (of which 1 N is now 2.78 Å away), and lies 0.6 Å off the site.", "At a charge of −4 it can rearrange, but the best such structure that was found misses being stable by 0.51 eV where it comes nearest: it has 2 N at 2.06 to 2.11 Å and 1 Al at 2.49 Å, where Al had 4 N at 1.89 to 1.93 Å (of which 2 N are now 2.78 to 3.06 Å away), and lies 0.7 Å off the site, and 2 N atoms have moved 0.6 to 0.8 Å away from the defect's site.", "The defect's own relaxation in HSE06 gained 0.12 eV at +4, 0.08 eV at +3, 0.05 eV at +2, 0.04 eV at +1, 0.04 eV at 0, 0.04 eV at −1, 0.04 eV at −2, 0.03 eV at −3 and 0.01 eV at −4.", "At a charge of +1 the defect can capture an electron from the conduction-band bottom, which frees 2.46 eV. The atoms then move, by 1.1 amu^½ Å in mass-weighted distance, and give 0.69 eV to phonons, so the emission peaks at 1.77 eV. Of that relaxation, 0.23 eV is the correction for the cell's size, mostly for the ions' polarisation beyond it. The motion and its forces are only those within the cell. By the forces that set off that motion, the phonons' mean energy is 84 meV, and so the Huang–Rhys factor is 8.2. That makes the band 0.57 eV wide at half its height in the cold, and 0.59 eV at 300 K. The two states' parabolas cross 1.1 eV up, which is the classical barrier to capture without light. Any error in HSE06's gap passes into these energies. Stiff modes rule the phonons' mean energy, so the Huang–Rhys factor is a lower bound. This isn't the light of a transition within Ir's own d or f shells, which wasn't calculated. This hybrid's light, as it's calculated here, wasn't checked against measurement.", "Where Ir has a partly filled d or f shell, its levels are less sure, since its starting structures and spins come from semilocal functionals, and a hybrid too can misplace such a shell.", "HSE06 often makes so wide a gap too narrow, by a few tenths of an eV or, in the widest, by over 2 eV, so levels may lie further from one edge or both than is given, and one just inside the true gap may be missed."], "on DD-RSH-CAM": ["Our DFT code then relaxed the perfect cell and eleven of the defect's structures in DD-RSH-CAM, on the same lattice. The perfect cell's atoms moved by up to 0.01 Å, which gained 0.01 eV, and the defect's structures were given the same moves beforehand. The valence-band top and the gap of 5.22 eV are DD-RSH-CAM's by our DFT code for the crystal's own cell, whose atoms were relaxed likewise, but on a k-mesh and with its symmetry kept. That widened the gap by 0.01 eV. DD-RSH-CAM's share of exact exchange falls from 100% at short range to 22% at long range, which is the inverse of the crystal's electronic permittivity, and is half way between at 0.3 Å.", "At each structure's end our DFT code searched for a lower electronic state, with the net spin free. The atoms were held in that search, so it can miss a state that is lower only once they have moved. For the states that count it found none more than 0.03 eV lower.", "With r²SCAN, VASP also relaxed the states that are stable or nearly so in a larger supercell, of 128 atoms whose images lie 12.0 Å apart, and corrected them likewise. That changed their energies by −0.01 eV at +3, +0.03 eV at +2, −0.01 eV at +1, 0.00 eV at 0, +0.04 eV at −1, +0.13 eV at −2, +0.52 eV at −3 and +0.57 eV at −4. DD-RSH-CAM wasn't run in that cell, and its energies at those charges are given the same changes. Any other charge takes the change of the nearest one that was repeated.", "As the Fermi level rises through the gap, the defect's charge goes from +2 to +1, then 0, then −1, then −2, then −3. (+2/+1) lies 1.70 eV above the valence-band top and 3.51 eV below the conduction-band bottom. (+1/0) lies 2.45 eV above the valence-band top and 2.77 eV below the conduction-band bottom. (0/−1) lies 3.42 eV above the valence-band top and 1.80 eV below the conduction-band bottom. (−1/−2) lies 4.65 eV above the valence-band top and 0.56 eV below the conduction-band bottom. (−2/−3) lies 5.19 eV above the valence-band top and 0.03 eV below the conduction-band bottom.", "Counting from the valence-band top, the study from r²SCAN's energies, in HSE06's gap of 4.5 eV, has (+2/+1) at 1.41 eV; (+1/0) at 2.22 eV; (0/−1) at 3.18 eV; (−1/−2) at 3.88 eV. That puts (+2/+1) 3.12 eV, (+1/0) 2.31 eV, (0/−1) 1.35 eV and (−1/−2) 0.65 eV below HSE06's conduction-band bottom.", "At a charge of 0, with two unpaired electrons and 65% of the atoms' spin on one Ir, it has 4 N at 2.01 to 2.15 Å, where Al had 4 N at 1.88 to 1.94 Å. At a charge of +1, with one unpaired electron and 60% of the atoms' spin on one Ir, it has 4 N at 1.97 to 2.02 Å, where Al had 4 N at 1.88 to 1.94 Å. At a charge of −1, with three unpaired electrons and 68% of the atoms' spin on one Ir, it has 4 N at 2.14 to 2.18 Å, where Al had 4 N at 1.88 to 1.94 Å. At a charge of +2, it has 4 N at 1.91 to 1.96 Å, where Al had 4 N at 1.88 to 1.94 Å. At a charge of −2, it has 3 N at 1.97 to 2.11 Å, where Al had 4 N at 1.88 to 1.94 Å (of which 1 N is now 2.81 Å away), and lies 0.6 Å off the site.", "At a charge of −4 it can rearrange, but the best such structure that was found misses being stable by 0.21 eV where it comes nearest: it has 2 N at 2.07 to 2.12 Å and 1 Al at 2.46 Å, where Al had 4 N at 1.88 to 1.94 Å (of which 2 N are now 2.84 to 3.09 Å away), and lies 0.8 Å off the site, and 2 N atoms have moved 0.6 to 0.8 Å away from the defect's site.", "The defect's own relaxation in DD-RSH-CAM gained 0.19 eV at +4, 0.11 eV at +3, 0.07 eV at +2, 0.05 eV at +1, 0.05 eV at 0, 0.06 eV at −1, 0.05 eV at −2, 0.04 eV at −3 and 0.03 eV at −4.", "At a charge of +1 the defect can capture an electron from the conduction-band bottom, which frees 2.77 eV. The atoms then move, by 1.1 amu^½ Å in mass-weighted distance, and give 0.75 eV to phonons, so the emission peaks at 2.02 eV. Of that relaxation, 0.23 eV is the correction for the cell's size, mostly for the ions' polarisation beyond it. The motion and its forces are only those within the cell. By the forces that set off that motion, the phonons' mean energy is 84 meV, and so the Huang–Rhys factor is 8.9. That makes the band 0.59 eV wide at half its height in the cold, and 0.61 eV at 300 K. The two states' parabolas cross 1.4 eV up, which is the classical barrier to capture without light. Any error in DD-RSH-CAM's gap passes into these energies. Stiff modes rule the phonons' mean energy, so the Huang–Rhys factor is a lower bound. This isn't the light of a transition within Ir's own d or f shells, which wasn't calculated. This hybrid's light, as it's calculated here, wasn't checked against measurement.", "Where Ir has a partly filled d or f shell, its levels are less sure, since its starting structures and spins come from semilocal functionals, and a hybrid too can misplace such a shell. That near the conduction-band bottom, and at so high a charge, (−2/−3) may not lie in the gap at all, given the error of the correction for the cell's size."]}, "run_times": ["HSE06 single point, with a search for lower states, in our DFT code, 2 runs (64 atoms): 89 to 308 s each on 8 vCPUs (AMD EPYC, Intel Xeon).", "HSE06 relaxation, with a search for lower states, in our DFT code, 12 runs (64 atoms): 68 to 703 s each on 8 vCPUs (AMD EPYC, Intel Xeon).", "HSE06 band edges of the host in our DFT code (16 atoms): 20 s on 16 vCPUs (AMD EPYC).", "HSE06 relaxation of the host's own cell in our DFT code (16 atoms): 82 s on 8 vCPUs (Intel Xeon).", "HSE06 band edges of the host in our DFT code (16 atoms): 69 s on 8 vCPUs (Intel Xeon).", "DD-RSH-CAM single point, with a search for lower states, in our DFT code, 2 runs (64 atoms): 201 to 376 s each on 8 vCPUs (AMD EPYC).", "DD-RSH-CAM relaxation, with a search for lower states, in our DFT code, 12 runs (64 atoms): 85 to 2,216 s each on 8 vCPUs (AMD EPYC, Intel Xeon).", "DD-RSH-CAM band edges of the host in our DFT code (16 atoms): 29 s on 16 vCPUs (AMD EPYC).", "DD-RSH-CAM relaxation of the host's own cell in our DFT code (16 atoms): 123 s on 8 vCPUs (Intel Xeon).", "DD-RSH-CAM band edges of the host in our DFT code (16 atoms): 55 s on 8 vCPUs (Intel Xeon).", "HSE06 single point of a reference in our DFT code, 2 runs (1 atoms): 12 to 52 s each on 8 vCPUs (AMD EPYC).", "r²SCAN single point, with a search for lower states, in our DFT code, 6 runs (64 atoms): 91 to 165 s each on 8 vCPUs (Intel Xeon).", "r²SCAN single point of a reference in our DFT code, 2 runs (1 atoms): 3 to 5 s each on 8 vCPUs (AMD EPYC).", "G₀W₀ of the host in our DFT code (16 atoms): 15 s on 16 vCPUs (AMD EPYC).", "G₀W₀ of a doped supercell in our DFT code (64 atoms): 28 s on 16 vCPUs (AMD EPYC)."]}